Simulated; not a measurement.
{"formula": "Ti3AlC2", "space_group": "P6_3/mmc", "property": "the optical frequencies, with the atoms that move in each", "method": {"name": "lattice dynamics at Γ, starting from the crystal as relaxed in r²SCAN+rVV10", "program": "our DFT code", "run_in": "r²SCAN+rVV10", "as_run": ["Our DFT code calculated the vibrations at Γ from displacements in r²SCAN+rVV10, for the relaxed crystal."], "in_general": "The harmonic frequencies at the zone centre of the primitive cell are calculated in the ground state's own method and magnetic order, for a metal or an insulator. They leave out the longitudinal shift, anharmonicity and the rest of the zone, so they can't show that a crystal is stable. Against 15 or more crystals' measurements, r²SCAN's and HSE06's highest frequency was typically 2 or 3% off, more if soft. Our DFT code gives the force constants, or VASP the forces on displaced atoms, from which our own scripts take them. The scripts impose the crystal's symmetry and the acoustic sum rule, and find the modes."}, "notes": ["Our DFT code calculated the vibrations at Γ from displacements in r²SCAN+rVV10, for the relaxed crystal."], "structure": {"cell": {"a": 3.064, "c": 18.594}, "sites": [["Ti", "2a", 0, 0, 0], ["Ti", "4f", "1/3", "2/3", 0.1273], ["Al", "2b", 0, 0, 0.25], ["C", "4f", "1/3", "2/3", 0.5694]], "relaxed_in": "r²SCAN+rVV10", "starting_structure": "a calculated one from the Materials Project"}, "values": {"lowest_optical_vibration_at_Γ_in_cm⁻¹": 78, "highest_vibration_at_Γ_without_the_longitudinal_shift_in_cm⁻¹": 677}, "notes_on_the_results": {"notes": ["Optical vibrations at Γ in cm⁻¹, each with the element that has the largest share of its kinetic energy: 78 (×2, 86% Ti), 119 (87% Ti), 129 (×2, 62% Al), 172 (×2, 84% Al), 187 (×2, 92% Ti), 203 (51% Ti), 205 (×2, 57% Ti), 278 (93% Ti), 283 (×2, 100% Ti), 284 (×2, 98% Ti), 295 (75% Al), 351 (55% Al), 402 (96% Ti), 418 (84% Ti), 552 (83% C), 562 (83% C), 631 (×2, 92% C), 632 (×2, 85% C), 632 (×2, 92% C), 633 (×2, 86% C), 673 (93% C), 677 (93% C).", "Each element's frequency in cm⁻¹, if one of its atoms moved in every primitive cell, all in step, with the other atoms held, as a root mean square over sites and directions: Ti 286, Al 215 and C 594. That leaves out the forces between an atom and its own copies, the nearest 3.1 Å away, so an atom that moved alone could be far faster. The root mean square of all the frequencies at Γ, with the three acoustic ones as zero, is 408 cm⁻¹."]}, "run_times": {"this_calculation": ["Our DFT code, r²SCAN+rVV10 finite-difference Γ-point phonons with their ground state (12 atoms, 768 k-points): 5.5 min on 16 vCPUs (Intel Xeon)."]}}